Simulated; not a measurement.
{"material": "amorphous SiO₂/largely crystalline HfO₂ with an oxide layer of 50% Ca and 50% Na", "family": "dipole layers between amorphous silica and largely crystalline hafnia", "design": {"dopant": "Na", "codopant": "Ca", "share": 50}, "added_cations_1e14_per_cm2": {"Ca": 3.63, "Na": 3.63}, "method": "Learned potentials made this structure. NEP89 quenched the two films, and PET-MAD relaxed them, and then, with every mass set to 25 u, melted the middle of the stack at 5000 K, held it at 3200 K for 4.5 ps, cooled it to 1400 K in 9 ps and then to 100 K, and relaxed it. r²SCAN at 500 eV (PAW, Γ point, dipole correction) then relaxed it for up to 12 steps, towards 0.12 eV/Å. Atoms tagged 0 stayed where the potentials put them, and those tagged 2 moved as one body. The undoped stacks' and crystalline oxides' values were calculated beforehand in the DFT code, with the same PAW files. A threshold shift is the vacuum step of a blank, which is the same stack with a layer of HfO₂, less this stack's.", "check_against_measurements": "This method missed its check: for six elements, differences between mean shifts were 0.32 V off, where 0.25 was allowed and predicting no change gives 0.44. That supports a large change's direction, and not its size. The other quantities are unchecked. No measured shift was compared for Ca. No measured shift was compared for Na.", "limits": "There is no silicon channel, gate metal or fixed charge, and the layer was put at the interface by hand. The potentials have no explicit long-range electrostatics. PET-MAD's energies favour large dipoles more than r²SCAN's do, so it probably exaggerates differences between layers. The slab's free faces can set its gap. The melt's height is fixed by an assumed volume for each oxide, which the added thickness mostly repeats.", "note": "This is one small glass. Its step scatters from glass to glass by 0.6 to 1.2 V, depending on the layer, so only the mean of many is a prediction. A state's shares are as the DFT code divides it among the atoms, and another division would give other shares.", "zero_of_the_shifts": "The blank only adds HfO₂ to HfO₂, which should shift nothing, yet its vacuum step lies 0.26 ± 0.05 V from that of the stack with no layer, for an unknown cause. So the zero of these shifts is unsure by about that much, and those from the blank were mostly more negative than the measured ones.", "threshold_shift_of_all_cells_V": {"mean": -1.185, "standard_error": 0.087, "cells": 128, "mean_from_the_stack_with_no_layer": -0.92}, "r2SCAN": {"vacuum_step_hafnia_less_silica_eV": 0.344, "slab_gap_eV": 3.881, "highest_filled_state_shares": {"O": 0.95, "Si": 0.0, "Hf": 0.05, "Ca": 0.0, "Na": 0.0}, "lowest_empty_state_shares": {"O": 0.67, "Si": 0.27, "Hf": 0.01, "Ca": 0.02, "Na": 0.04}, "threshold_shift_V": -1.936, "largest_force_left_eV_per_angstrom": 0.083, "dopants": {"Ca": {"effective_coordination_number": 4.72, "oxygen_bond_angstrom": 2.302, "share_of_its_oxygens_on_Si": 0.38, "share_of_its_oxygens_on_Hf": 0.69}, "Na": {"effective_coordination_number": 3.5, "oxygen_bond_angstrom": 2.39, "share_of_its_oxygens_on_Si": 0.71, "share_of_its_oxygens_on_Hf": 0.47}}, "Si_O_Si_bridges": 43, "oxygens_on_one_Si": 10, "O_O_bonds": 0}, "structure_from_the_learned_potentials": {"cell_angstrom": [10.5, 10.5, 28.0], "elements": "O O O Si O O Si O O Si Si Si O O Si Si O Si O Si O Si Si Si O O Si O Si O O O Si Si O O Si O O Si O O Si O O O O O O O O O O Si O Si Si O O Si O O O O O O O O Si O O O O O O O Hf Hf Hf Hf Hf Hf O Hf O Hf O O O O Hf O Hf O O O Hf O O Hf O O O O O O Hf Hf O O O O Hf Hf O O O O O O O O O O Hf O O O O O Hf Hf Hf Hf O Hf O Hf O O O O O Hf O Ca O Ca Ca Na O Na O O Na O Na Ca", "tags": "10010000100000111011110111110010001010000100001011110011000110000111010121122221211111121222112222112211111121212121211121222121221122221212122111111111111111", "positions_angstrom": [[0.3, 9.948, 13.387], [1.394, 6.51, 7.263], [8.62, 4.161, 5.006], [0.515, 6.576, 10.759], [8.257, 10.079, 8.546], [5.277, 7.773, 5.478], [3.845, 8.242, 6.046], [9.301, 0.424, 6.444], [4.969, 8.135, 10.124], [4.896, 7.31, 8.756], [1.675, 0.043, 8.632], [8.517, 4.153, 8.134], [9.757, 8.275, 7.177], [2.667, 0.768, 7.594], [8.356, 10.113, 10.188], [7.047, 2.336, 10.978], [4.16, 1.91, 9.692], [6.628, 7.547, 6.332], [4.29, 5.831, 9.255], [4.667, 1.147, 12.359], [2.396, 3.592, 10.07], [5.713, 9.09, 11.236], [4.367, 3.67, 6.049], [4.477, 6.534, 15.399], [9.736, 9.603, 10.831], [10.068, 5.379, 11.362], [8.497, 4.928, 11.128], [0.705, 7.738, 11.865], [2.022, 5.938, 5.881], [6.277, 7.185, 7.899], [7.215, 9.043, 10.622], [3.202, 4.806, 5.914], [3.911, 0.792, 6.584], [8.727, 9.536, 7.095], [6.472, 2.704, 9.48], [3.847, 7.892, 7.65], [10.134, 8.95, 12.347], [3.892, 2.138, 5.626], [4.679, 3.568, 7.638], [0.535, 7.675, 7.984], [0.061, 2.708, 6.175], [8.148, 3.403, 11.51], [7.195, 4.681, 5.676], [7.486, 8.92, 6.264], [1.434, 8.998, 8.228], [0.747, 5.16, 5.164], [8.876, 8.284, 13.062], [3.81, 9.864, 5.803], [10.335, 7.15, 9.371], [7.912, 0.998, 10.827], [5.706, 5.703, 14.738], [3.228, 1.877, 12.05], [7.202, 4.192, 7.214], [10.064, 4.243, 5.826], [7.52, 5.928, 11.864], [3.198, 5.077, 10.331], [5.148, 2.332, 8.567], [7.341, 6.294, 5.615], [0.371, 0.977, 8.43], [2.804, 2.053, 10.49], [2.057, 0.61, 10.127], [2.702, 7.331, 5.291], [9.688, 4.899, 7.277], [8.979, 2.593, 8.251], [5.714, 4.137, 5.198], [1.943, 6.102, 10.261], [3.853, 5.006, 11.757], [8.302, 4.992, 9.487], [9.943, 1.676, 7.299], [3.131, 5.621, 15.54], [5.21, 1.019, 7.58], [5.614, 8.506, 12.7], [9.994, 0.873, 22.994], [1.049, 9.648, 17.295], [7.058, 8.254, 15.064], [1.245, 3.266, 20.978], [2.997, 4.683, 21.459], [1.245, 2.021, 22.566], [8.25, 7.265, 22.569], [9.769, 5.578, 17.309], [6.497, 4.684, 21.459], [8.268, 3.016, 18.888], [4.874, 6.823, 17.015], [8.265, 8.284, 18.774], [2.864, 7.228, 18.507], [6.604, 0.519, 17.449], [6.363, 7.16, 19.099], [8.256, 8.515, 20.987], [8.393, 1.643, 17.331], [1.246, 5.794, 21.179], [9.997, 9.929, 21.472], [1.248, 8.515, 20.986], [1.205, 3.076, 18.834], [6.537, 4.42, 19.371], [10.0, 8.562, 22.948], [2.996, 8.564, 22.942], [8.246, 2.018, 22.564], [2.994, 3.316, 22.934], [1.231, 4.665, 17.396], [6.493, 5.63, 17.777], [9.995, 3.314, 22.939], [4.745, 0.545, 21.175], [9.984, 9.635, 19.4], [8.081, 6.843, 17.327], [6.499, 9.663, 19.161], [4.991, 9.521, 16.966], [4.758, 8.42, 18.688], [3.06, 5.466, 17.603], [4.748, 5.798, 21.171], [10.23, 7.2, 18.532], [6.494, 3.315, 22.93], [3.011, 4.453, 19.347], [2.994, 9.932, 21.468], [5.558, 9.382, 14.837], [3.001, 6.121, 22.987], [6.547, 1.88, 19.099], [8.248, 0.542, 21.18], [9.914, 4.412, 19.246], [10.014, 1.876, 19.337], [2.951, 1.992, 18.994], [2.996, 0.875, 22.99], [8.076, 4.335, 17.286], [1.244, 0.543, 21.181], [4.743, 3.271, 20.976], [6.496, 9.932, 21.467], [5.011, 0.029, 11.206], [6.498, 6.121, 22.986], [8.472, 9.623, 17.299], [8.252, 3.266, 20.978], [8.248, 5.794, 21.175], [10.042, 0.537, 17.846], [4.747, 2.875, 18.865], [4.744, 2.021, 22.56], [4.749, 7.268, 22.565], [9.997, 6.119, 22.991], [9.998, 4.681, 21.464], [4.939, 1.68, 17.172], [1.248, 7.266, 22.57], [4.809, 4.332, 17.413], [6.499, 8.563, 22.939], [3.1, 9.618, 19.284], [4.747, 8.52, 20.983], [6.494, 0.875, 22.988], [1.27, 8.481, 18.866], [9.929, 5.852, 15.403], [8.764, 9.69, 14.893], [5.908, 2.218, 12.15], [2.942, 0.528, 17.336], [8.11, 6.529, 14.229], [2.477, 9.479, 13.429], [4.498, 0.442, 13.782], [1.284, 5.377, 14.316], [0.968, 1.828, 17.228], [4.038, 7.929, 14.723], [7.994, 7.241, 9.525], [6.795, 0.406, 15.401], [5.452, 3.038, 15.372], [5.404, 6.23, 12.527]]}, "structure_after_r2SCAN": {"cell_angstrom": [10.5, 10.5, 28.0], "elements": "O O O Si O O Si O O Si Si Si O O Si Si O Si O Si O Si Si Si O O Si O Si O O O Si Si O O Si O O Si O O Si O O O O O O O O O O Si O Si Si O O Si O O O O O O O O Si O O O O O O O Hf Hf Hf Hf Hf Hf O Hf O Hf O O O O Hf O Hf O O O Hf O O Hf O O O O O O Hf Hf O O O O Hf Hf O O O O O O O O O O Hf O O O O O Hf Hf Hf Hf O Hf O Hf O O O O O Hf O Ca O Ca Ca Na O Na O O Na O Na Ca", "tags": "10010000100000111011110111110010001010000100001011110011000110000111010121122221211111121222112222112211111121212121211121222121221122221212122111111111111111", "positions_angstrom": [[0.374, 9.95, 13.304], [1.394, 6.51, 7.263], [8.62, 4.161, 5.006], [0.588, 6.541, 10.765], [8.257, 10.079, 8.546], [5.277, 7.773, 5.478], [3.845, 8.242, 6.046], [9.301, 0.424, 6.444], [4.956, 8.136, 10.114], [4.896, 7.31, 8.756], [1.675, 0.043, 8.632], [8.517, 4.153, 8.134], [9.757, 8.275, 7.177], [2.667, 0.768, 7.594], [8.37, 10.116, 10.179], [7.05, 2.324, 10.984], [4.158, 1.9, 9.679], [6.628, 7.547, 6.332], [4.297, 5.827, 9.19], [4.66, 1.108, 12.365], [2.405, 3.581, 10.062], [5.716, 9.102, 11.195], [4.367, 3.67, 6.049], [4.679, 6.358, 15.297], [9.766, 9.599, 10.767], [10.119, 5.34, 11.32], [8.543, 4.915, 11.115], [0.791, 7.763, 11.794], [2.022, 5.938, 5.881], [6.277, 7.185, 7.899], [7.211, 9.06, 10.575], [3.202, 4.806, 5.914], [3.911, 0.792, 6.584], [8.727, 9.536, 7.095], [6.472, 2.689, 9.483], [3.847, 7.892, 7.65], [10.211, 8.948, 12.271], [3.892, 2.138, 5.626], [4.679, 3.568, 7.638], [0.535, 7.675, 7.984], [0.061, 2.708, 6.175], [8.149, 3.401, 11.505], [7.195, 4.681, 5.676], [7.486, 8.92, 6.264], [1.434, 8.998, 8.228], [0.747, 5.16, 5.164], [8.965, 8.245, 12.958], [3.81, 9.864, 5.803], [10.399, 7.099, 9.367], [7.942, 1.001, 10.825], [5.962, 5.584, 14.667], [3.244, 1.869, 12.046], [7.202, 4.192, 7.214], [10.064, 4.243, 5.826], [7.596, 5.958, 11.822], [3.283, 5.033, 10.313], [5.148, 2.332, 8.567], [7.341, 6.294, 5.615], [0.371, 0.977, 8.43], [2.811, 2.045, 10.492], [2.059, 0.61, 10.121], [2.702, 7.331, 5.291], [9.688, 4.899, 7.277], [8.979, 2.593, 8.251], [5.714, 4.137, 5.198], [2.042, 6.075, 10.345], [4.09, 4.879, 11.645], [8.306, 4.984, 9.48], [9.943, 1.676, 7.299], [3.363, 5.413, 15.399], [5.21, 1.019, 7.58], [5.681, 8.509, 12.647], [10.227, 0.694, 22.805], [1.275, 9.477, 17.101], [7.19, 8.183, 14.945], [1.478, 3.087, 20.79], [3.23, 4.504, 21.271], [1.477, 1.841, 22.377], [8.483, 7.086, 22.38], [9.973, 5.412, 17.153], [6.73, 4.505, 21.27], [8.492, 2.852, 18.705], [5.051, 6.674, 16.896], [8.488, 8.106, 18.58], [3.06, 7.047, 18.371], [6.82, 0.359, 17.337], [6.608, 6.985, 18.909], [8.489, 8.335, 20.798], [8.612, 1.476, 17.144], [1.479, 5.614, 20.99], [10.23, 9.75, 21.283], [1.481, 8.336, 20.797], [1.436, 2.903, 18.647], [6.779, 4.247, 19.178], [10.233, 8.382, 22.76], [3.229, 8.384, 22.753], [8.479, 1.839, 22.375], [3.227, 3.137, 22.746], [1.461, 4.487, 17.19], [6.711, 5.457, 17.585], [10.228, 3.135, 22.751], [4.978, 0.366, 20.987], [10.208, 9.472, 19.202], [8.298, 6.683, 17.102], [6.719, 9.487, 18.989], [5.174, 9.367, 16.828], [4.97, 8.243, 18.547], [3.282, 5.301, 17.463], [4.981, 5.618, 20.982], [10.442, 7.047, 18.337], [6.726, 3.135, 22.741], [3.228, 4.263, 19.165], [3.227, 9.752, 21.28], [5.68, 9.287, 14.746], [3.234, 5.941, 22.799], [6.782, 1.704, 18.936], [8.481, 0.362, 20.991], [10.142, 4.246, 19.042], [10.252, 1.708, 19.144], [3.167, 1.82, 18.808], [3.228, 0.696, 22.802], [8.289, 4.163, 17.096], [1.476, 0.364, 20.992], [4.976, 3.092, 20.787], [6.728, 9.753, 21.279], [4.99, 0.025, 11.173], [6.73, 5.942, 22.798], [8.671, 9.468, 17.12], [8.484, 3.087, 20.789], [8.481, 5.615, 20.987], [10.27, 0.376, 17.66], [4.967, 2.714, 18.692], [4.977, 1.842, 22.371], [4.982, 7.088, 22.377], [10.229, 5.94, 22.803], [10.23, 4.502, 21.275], [5.159, 1.514, 17.033], [1.48, 7.087, 22.382], [5.03, 4.174, 17.253], [6.732, 8.384, 22.751], [3.318, 9.449, 19.095], [4.98, 8.34, 20.795], [6.726, 0.695, 22.8], [1.49, 8.321, 18.689], [10.161, 5.612, 15.246], [8.858, 9.678, 14.771], [5.928, 2.165, 12.164], [3.163, 0.368, 17.153], [8.325, 6.454, 14.217], [2.433, 9.063, 13.643], [4.536, 0.398, 13.784], [1.47, 4.429, 14.76], [1.186, 1.68, 17.017], [4.222, 7.733, 14.591], [8.022, 7.226, 9.613], [6.929, 0.332, 15.242], [5.83, 2.64, 15.154], [5.495, 6.227, 12.526]]}, "run_times": ["melt and quench of 2 cells with the learned potential PET-MAD, 64 runs (158 atoms): 2,185 to 5,118 s each on 4 vCPUs (AMD EPYC, Intel Xeon).", "r²SCAN relaxation, 128 runs (158 atoms): 114 to 1,376 s each on 16 vCPUs (AMD EPYC, Intel Xeon).", "HSE06 single point, 4 runs (158 atoms): 381 to 628 s each on 16 vCPUs (AMD EPYC)."]}